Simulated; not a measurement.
{"formula": "Ca3Si2O7", "space_group": "Ima2", "property": "effective masses", "method": {"name": "r²SCAN without spin–orbit coupling or phonons, as the bare bands' conductivity masses, averaged over each edge's carriers at 300 K", "program": "The DFT code and BoltzTraP2 26.3.1", "known_error": "We have no test on bands as narrow as its holes', whose masses depend strongly on the functional, and whose real carriers often hop as small polarons, while in our tests the electrons' masses of 12 semiconductors were 8% off HSE06's."}, "notes": ["A carrier's mass is the harmonic mean over directions.", "The distance to the next band is the least at one k-point, among the states within 0.1 eV of the edge.", "Coordinates of k are in the reciprocal axes of the conventional cell.", "The remaining notes are on the crystal's structure and ground state.", "The gap in r²SCAN is typically 20 to 30% too narrow, by our tests."], "structure": {"cell": {"a": 21.97, "b": 5.084, "c": 11.436}, "sites": [["Ca", "4a", 0, 0, 0], ["Ca", "4b", 0.25, 0.0011, 0.2984], ["Ca", "8c", 0.1043, 0.5031, 0.23], ["Ca", "8c", 0.1682, 0.5032, 0.5231], ["Si", "4a", 0, 0, 0.2527], ["Si", "4b", 0.25, 0.5728, 0.1092], ["Si", "8c", 0.1004, 0.0588, 0.4204], ["O", "4b", 0.25, 0.2473, 0.6095], ["O", "4b", 0.25, 0.7078, 0.9779], ["O", "8c", 0.041, 0.1878, 0.3429], ["O", "8c", 0.0419, 0.6788, 0.6716], ["O", "8c", 0.0917, 0.1931, 0.5476], ["O", "8c", 0.0962, 0.7426, 0.4156], ["O", "8c", 0.1589, 0.1983, 0.3584], ["O", "8c", 0.1912, 0.7032, 0.176]], "relaxed_in": "r²SCAN", "starting_structure": "a measured one from the Crystallography Open Database"}, "values": {"electron_mass_mₑ": 0.53, "electron_masses_by_direction_mₑ": {"along c": 0.51, "along a": 0.53, "along b": 0.56}, "electron_density_of_states_mass_mₑ": 0.52, "effective_density_of_conduction_states_at_300_K_per_cm3": 9.5e+18, "conduction_bottom_at": "Γ", "distance_to_the_next_conduction_band_eV": 1.04, "hole_mass_mₑ": 9.7, "hole_masses_by_direction_mₑ": {"along a": 5.7, "along b": 13, "along c": 18}, "hole_density_of_states_mass_mₑ": 10, "effective_density_of_valence_states_at_300_K_per_cm3": 8.1e+20, "valence_top_at": "near k = (0, 0.26, 0)", "distance_to_the_next_valence_band_eV": 0.0}, "ground_state": {"method": "r²SCAN", "program": "dft", "energy_above_hull_meV_per_atom": 1, "magnetic_order": "none"}, "run_times": {"this_property": ["r²SCAN single point with band energies, 6 runs (48 atoms, 24 k-points): from 15 s (bands at 1 k-point) to 4.7 min (bands at 320 k-points) on 16 vCPUs (AMD EPYC), summing to 13 min.", "BoltzTraP2, band interpolation and Boltzmann transport (48 atoms, 17 bands, 285 irreducible k-points): 5 s on 4 vCPUs (AMD EPYC).", "Together these used 3.6 vCPU-hours."]}}